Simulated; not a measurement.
{"material": "amorphous SiO₂/largely crystalline HfO₂ with an oxide layer of 50% Dy and 50% Pr", "family": "dipole layers between amorphous silica and largely crystalline hafnia", "design": {"dopant": "Pr", "codopant": "Dy", "share": 50}, "added_cations_1e14_per_cm2": {"Dy": 3.63, "Pr": 3.63}, "method": "Learned potentials made this structure. NEP89 quenched the two films, and PET-MAD relaxed them, and then, with every mass set to 25 u, melted the middle of the stack at 5000 K, held it at 3200 K for 4.5 ps, cooled it to 1400 K in 9 ps and then to 100 K, and relaxed it. r²SCAN in our DFT code at 500 eV (PAW, Γ point, dipole correction) then relaxed it for up to 12 steps, towards 0.12 eV/Å. Atoms tagged 0 stayed where the potentials put them, and those tagged 2 moved as one body. The undoped stacks' and crystalline oxides' values were calculated beforehand in our DFT code, with the same PAW files. A threshold shift is the vacuum step of a blank, which is the same stack with a layer of HfO₂, less this stack's. The learned potential is poor for open 4f shells, so it melted Y in place of Dy, and only the DFT relaxation tells the two apart. There Dy is trivalent, with its 4f electrons held in the core, so their levels are left out of the gap. The learned potential is poor for open 4f shells, so it melted La in place of Pr, and only the DFT relaxation tells the two apart. There Pr is trivalent, with its 4f electrons held in the core, so their levels are left out of the gap.", "check_against_measurements": "This method missed its check: for six elements, differences between mean shifts were 0.32 V off, where 0.25 was allowed and predicting no change gives 0.44. That supports a large change's direction, and not its size. The other quantities are unchecked. Measured with Dy alone, in other stacks: about −0.25 V from a 1 nm cap, of which an unknown share reached the interface (Van Elshocht et al., Journal of Vacuum Science and Technology B 27, 209, 2009). No measured shift was compared for Pr.", "limits": "There is no silicon channel, gate metal or fixed charge, and the layer was put at the interface by hand. The potentials have no explicit long-range electrostatics. PET-MAD's energies favour large dipoles more than r²SCAN's do, so it probably exaggerates differences between layers. The slab's free faces can set its gap. The melt's height is fixed by an assumed volume for each oxide, which the added thickness mostly repeats.", "note": "This is one small glass. Its step scatters from glass to glass by 0.6 to 1.2 V, depending on the layer, so only the mean of many is a prediction. A state's shares are as our DFT code divides it among the atoms, and another division would give other shares.", "caution": "Some of these results are doubtful; see the notes after them.", "zero_of_the_shifts": "The blank only adds HfO₂ to HfO₂, which should shift nothing, yet its vacuum step lies 0.26 ± 0.05 V from that of the stack with no layer, for an unknown cause. So the zero of these shifts is unsure by about that much, and those from the blank were mostly more negative than the measured ones.", "threshold_shift_of_all_cells_V": {"mean": -0.549, "standard_error": 0.068, "cells": 128, "mean_from_the_stack_with_no_layer": -0.284}, "r2SCAN": {"vacuum_step_hafnia_less_silica_eV": -0.66, "slab_gap_eV": 4.26, "highest_filled_state_shares": {"Si": 0.0, "O": 0.95, "Hf": 0.05, "Dy": 0.0, "Pr": 0.0}, "lowest_empty_state_shares": {"Si": 0.0, "O": 0.49, "Hf": 0.45, "Dy": 0.03, "Pr": 0.02}, "threshold_shift_V": -0.581, "largest_force_left_eV_per_angstrom": 0.231, "dopants": {"Dy": {"effective_coordination_number": 5.28, "oxygen_bond_angstrom": 2.267, "share_of_its_oxygens_on_Si": 0.35, "share_of_its_oxygens_on_Hf": 0.55}, "Pr": {"effective_coordination_number": 5.68, "oxygen_bond_angstrom": 2.435, "share_of_its_oxygens_on_Si": 0.45, "share_of_its_oxygens_on_Hf": 0.5}}, "Si_O_Si_bridges": 43, "oxygens_on_one_Si": 10, "O_O_bonds": 0}, "structure_from_the_learned_potentials": {"cell_angstrom": [10.5, 10.5, 29.0], "elements": "Si Si O O O O Si Si O Si Si Si O O Si O O O O O Si Si Si O Si Si O O Si Si O Si O O O O O Si Si O O O O O O O O O O O Si O Si O O O Si O O O Si O O O O O O O O Si Si O O O O O Hf Hf Hf O O O Hf O O O O O Hf O Hf O Hf O O O O Hf O O Hf O Hf Hf Hf O O Hf Hf O Hf O O O O O Hf O O O O O Hf Hf Hf O Hf O Hf O O O O O O Hf O O O O O Hf O Hf O Dy Pr Dy O Pr O Pr O O Pr O O O O O O O Dy Dy", "tags": "11101110100010000010101010011111000100001110011001001010010111100110010111211111121212222121212112221222111211222212111221212112221111222222112111111111111111111111", "positions_angstrom": [[2.942, 8.325, 14.622], [8.166, 1.014, 9.027], [2.014, 5.7, 9.432], [2.651, 1.291, 7.062], [1.518, 7.57, 14.578], [0.101, 9.908, 12.257], [4.677, 8.072, 11.96], [8.625, 1.405, 5.953], [7.477, 5.573, 13.29], [2.862, 2.906, 6.993], [1.826, 6.92, 8.345], [10.411, 3.842, 5.903], [5.369, 6.614, 12.02], [6.499, 3.457, 7.226], [7.624, 4.631, 7.27], [4.256, 3.054, 6.071], [7.015, 5.874, 6.446], [8.949, 10.359, 5.53], [7.506, 8.263, 10.166], [7.37, 8.236, 5.404], [9.596, 0.369, 11.509], [3.783, 0.12, 7.1], [2.517, 4.204, 9.845], [3.461, 9.398, 6.069], [7.472, 8.909, 11.671], [7.291, 8.768, 8.611], [8.755, 1.414, 7.596], [0.052, 4.139, 13.046], [10.465, 3.458, 11.605], [7.804, 3.925, 10.086], [10.06, 1.886, 11.987], [6.158, 5.265, 12.356], [2.096, 7.242, 5.199], [6.136, 8.044, 7.721], [7.091, 1.838, 5.467], [2.753, 5.192, 13.18], [9.135, 4.276, 6.816], [0.604, 6.722, 5.687], [6.324, 7.329, 6.257], [3.176, 3.6, 8.451], [4.91, 0.247, 15.921], [2.528, 10.377, 10.878], [7.554, 2.353, 9.733], [7.843, 4.937, 8.834], [9.776, 2.42, 5.321], [8.28, 7.949, 12.697], [1.722, 8.326, 9.184], [1.421, 3.504, 6.486], [3.222, 7.095, 7.522], [9.212, 4.093, 10.825], [3.409, 7.758, 6.044], [8.639, 8.682, 7.651], [7.964, 7.012, 14.007], [4.869, 7.239, 5.535], [4.012, 8.25, 10.522], [10.0, 7.893, 5.422], [8.78, 8.806, 6.003], [5.207, 4.266, 13.21], [7.026, 10.352, 8.858], [6.647, 4.438, 11.08], [3.63, 3.984, 12.669], [9.288, 6.813, 14.939], [1.234, 3.44, 10.571], [5.224, 0.85, 6.875], [3.758, 9.966, 8.561], [3.309, 2.561, 13.396], [3.655, 4.039, 11.012], [0.204, 5.249, 5.066], [0.657, 6.54, 7.304], [2.94, 9.286, 9.795], [5.748, 2.313, 6.354], [9.433, 0.456, 9.89], [0.816, 5.855, 20.133], [6.168, 2.499, 20.231], [7.927, 2.434, 23.929], [0.344, 6.565, 17.614], [4.802, 7.687, 19.704], [10.293, 4.077, 19.814], [2.396, 5.509, 18.102], [6.676, 1.823, 14.596], [8.735, 2.274, 16.758], [2.677, 5.939, 23.922], [7.57, 9.126, 18.162], [10.369, 2.437, 23.871], [1.372, 9.032, 17.548], [7.929, 5.933, 23.924], [2.67, 9.438, 23.926], [10.323, 7.69, 21.915], [9.074, 7.686, 23.501], [0.596, 1.128, 18.099], [6.487, 9.434, 22.401], [1.086, 2.357, 20.309], [9.074, 0.683, 23.503], [6.092, 6.014, 20.303], [7.6, 4.181, 22.112], [2.435, 9.845, 14.993], [2.7, 5.187, 16.249], [3.821, 0.686, 23.502], [5.073, 0.684, 21.917], [7.602, 0.682, 22.115], [5.361, 0.507, 19.815], [5.074, 7.684, 21.914], [3.821, 7.687, 23.498], [3.823, 4.186, 23.503], [2.336, 2.263, 18.631], [4.566, 5.932, 18.329], [7.849, 7.168, 17.601], [1.237, 5.939, 22.395], [0.284, 2.338, 16.423], [2.745, 7.352, 19.105], [6.487, 5.933, 22.4], [7.601, 7.686, 22.113], [5.073, 4.185, 21.918], [10.324, 0.686, 21.916], [1.136, 9.623, 20.302], [10.37, 5.938, 23.868], [9.049, 5.706, 16.93], [0.16, 1.073, 14.968], [3.976, 9.543, 19.622], [2.351, 7.69, 22.107], [2.352, 0.689, 22.11], [6.454, 9.261, 20.213], [6.486, 2.432, 22.401], [10.226, 0.542, 19.819], [1.234, 9.439, 22.396], [2.377, 2.293, 16.59], [5.24, 4.328, 19.613], [10.365, 9.439, 23.871], [1.238, 2.438, 22.398], [2.676, 2.438, 23.927], [9.044, 2.24, 19.807], [9.378, 9.321, 19.069], [5.571, 8.404, 17.888], [3.289, 3.955, 19.271], [5.112, 9.434, 23.869], [9.074, 4.183, 23.499], [5.118, 2.434, 23.875], [5.12, 5.938, 23.874], [7.922, 9.435, 23.934], [2.352, 4.188, 22.112], [3.976, 7.868, 15.774], [7.639, 2.566, 18.349], [10.324, 4.184, 21.913], [0.799, 7.959, 19.168], [8.14, 9.694, 16.333], [3.56, 9.593, 17.282], [8.296, 3.381, 14.448], [5.792, 6.595, 16.536], [7.405, 4.995, 15.95], [1.947, 0.606, 12.928], [3.637, 8.425, 13.144], [4.618, 2.469, 15.68], [5.935, 9.117, 12.218], [4.029, 1.253, 18.465], [0.054, 9.21, 15.693], [8.055, 10.416, 11.941], [5.949, 3.564, 17.862], [6.904, 0.637, 18.431], [0.973, 3.866, 18.18], [10.197, 4.216, 15.777], [8.731, 4.521, 18.606], [6.722, 7.711, 14.772], [1.206, 5.432, 14.571], [6.612, 10.153, 14.842]]}, "structure_after_r2SCAN": {"cell_angstrom": [10.5, 10.5, 29.0], "elements": "Si Si O O O O Si Si O Si Si Si O O Si O O O O O Si Si Si O Si Si O O Si Si O Si O O O O O Si Si O O O O O O O O O O O Si O Si O O O Si O O O Si O O O O O O O O Si Si O O O O O Hf Hf Hf O O O Hf O O O O O Hf O Hf O Hf O O O O Hf O O Hf O Hf Hf Hf O O Hf Hf O Hf O O O O O Hf O O O O O Hf Hf Hf O Hf O Hf O O O O O O Hf O O O O O Hf O Hf O Dy Pr Dy O Pr O Pr O O Pr O O O O O O O Dy Dy", "tags": "11101110100010000010101010011111000100001110011001001010010111100110010111211111121212222121212112221222111211222212111221212112221111222222112111111111111111111111", "positions_angstrom": [[2.532, 8.036, 14.18], [8.218, 0.939, 9.008], [1.992, 5.715, 9.433], [2.651, 1.291, 7.062], [1.109, 7.291, 14.022], [-0.087, 9.727, 12.27], [4.578, 7.929, 11.744], [8.625, 1.405, 5.953], [7.432, 5.504, 12.924], [2.862, 2.906, 6.993], [1.826, 6.92, 8.345], [10.411, 3.842, 5.903], [5.328, 6.51, 11.648], [6.499, 3.457, 7.226], [7.624, 4.631, 7.27], [4.256, 3.054, 6.071], [7.015, 5.874, 6.446], [8.949, 10.359, 5.53], [7.483, 8.209, 10.145], [7.37, 8.236, 5.404], [9.534, 0.208, 11.407], [3.783, 0.12, 7.1], [2.43, 4.189, 9.783], [3.461, 9.398, 6.069], [7.35, 8.902, 11.61], [7.291, 8.768, 8.611], [8.755, 1.414, 7.596], [0.444, 3.828, 12.828], [10.48, 3.314, 11.415], [7.806, 3.866, 10.043], [10.076, 1.731, 11.716], [6.06, 5.172, 12.098], [2.096, 7.242, 5.199], [6.136, 8.044, 7.721], [7.091, 1.838, 5.467], [2.844, 5.267, 13.29], [9.135, 4.276, 6.816], [0.604, 6.722, 5.687], [6.324, 7.329, 6.257], [3.176, 3.6, 8.451], [4.399, -0.127, 15.553], [2.401, 10.357, 10.853], [7.684, 2.283, 9.73], [7.843, 4.937, 8.834], [9.776, 2.42, 5.321], [8.074, 8.061, 12.804], [1.646, 8.354, 9.108], [1.421, 3.504, 6.486], [3.222, 7.095, 7.522], [9.122, 4.062, 10.946], [3.409, 7.758, 6.044], [8.639, 8.682, 7.651], [7.613, 6.858, 13.868], [4.869, 7.239, 5.535], [3.931, 8.215, 10.331], [10.0, 7.893, 5.422], [8.78, 8.806, 6.003], [5.184, 4.219, 13.064], [7.026, 10.352, 8.858], [6.498, 4.222, 10.896], [3.554, 3.995, 12.684], [8.905, 6.697, 14.82], [1.081, 3.352, 10.208], [5.224, 0.85, 6.875], [3.758, 9.966, 8.561], [3.227, 2.557, 13.361], [3.448, 4.015, 11.035], [0.204, 5.249, 5.066], [0.657, 6.54, 7.304], [2.85, 9.307, 9.747], [5.748, 2.313, 6.354], [9.447, 0.211, 9.784], [0.59, 5.369, 19.705], [5.789, 2.154, 19.786], [7.55, 2.072, 23.475], [-0.012, 6.141, 17.202], [4.417, 7.419, 19.289], [9.907, 3.719, 19.39], [1.989, 5.204, 17.901], [6.209, 1.537, 14.351], [8.29, 1.994, 16.335], [2.301, 5.577, 23.469], [7.159, 8.801, 17.632], [9.992, 2.075, 23.418], [0.79, 8.813, 16.844], [7.552, 5.571, 23.47], [2.294, 9.076, 23.473], [9.946, 7.328, 21.462], [8.697, 7.324, 23.048], [0.153, 0.833, 17.67], [6.11, 9.072, 21.948], [0.69, 1.999, 19.869], [8.698, 0.321, 23.05], [5.769, 5.666, 19.877], [7.223, 3.819, 21.659], [2.021, 9.573, 14.467], [2.517, 4.776, 16.085], [3.444, 0.323, 23.048], [4.696, 0.322, 21.464], [7.225, 0.32, 21.662], [4.974, 0.186, 19.351], [4.697, 7.321, 21.461], [3.444, 7.325, 23.045], [3.447, 3.824, 23.05], [1.909, 1.924, 18.183], [4.103, 5.653, 18.113], [7.387, 6.83, 17.263], [0.861, 5.577, 21.942], [-0.158, 2.102, 16.031], [2.282, 7.216, 18.481], [6.11, 5.571, 21.947], [7.224, 7.323, 21.66], [4.696, 3.822, 21.465], [9.948, 0.323, 21.462], [0.719, 9.288, 19.805], [9.993, 5.576, 23.415], [8.614, 5.425, 16.574], [-0.246, 0.957, 14.474], [3.565, 9.25, 19.193], [1.974, 7.327, 21.654], [1.976, 0.326, 21.657], [6.04, 8.924, 19.747], [6.11, 2.069, 21.948], [9.809, 0.208, 19.378], [0.858, 9.077, 21.943], [1.931, 1.935, 16.14], [4.838, 4.008, 19.258], [9.988, 9.077, 23.418], [0.861, 2.075, 21.945], [2.299, 2.076, 23.474], [8.623, 1.892, 19.395], [8.936, 9.029, 18.584], [5.128, 8.071, 17.43], [2.898, 3.57, 18.908], [4.735, 9.072, 23.416], [8.698, 3.82, 23.046], [4.741, 2.072, 23.422], [4.743, 5.576, 23.421], [7.546, 9.072, 23.481], [1.975, 3.825, 21.659], [3.394, 7.522, 15.45], [7.238, 2.256, 17.963], [9.947, 3.821, 21.46], [0.332, 7.808, 18.43], [7.73, 9.358, 15.814], [3.05, 9.231, 16.885], [7.769, 3.118, 14.149], [5.201, 6.214, 16.151], [6.968, 4.733, 15.546], [1.747, 0.745, 12.873], [3.521, 8.138, 12.904], [4.27, 2.166, 15.634], [5.782, 9.047, 12.084], [3.644, 0.97, 17.998], [-0.444, 9.028, 14.71], [7.935, 10.414, 11.795], [5.548, 3.305, 17.46], [6.477, 0.327, 17.938], [0.563, 3.502, 17.737], [9.742, 3.963, 15.361], [8.328, 4.186, 18.218], [6.201, 7.342, 14.472], [1.055, 5.173, 14.477], [6.089, 9.885, 14.465]]}, "notes_on_the_results": {"known_limit": "Where our DFT code holds a lanthanide's 4f shell in the core, it uses pslibrary's PAW files with an added f projector. That projector was set by agreement with VASP, so a repeat in VASP isn't wholly independent. "}, "run_times": ["melt and quench of 2 cells with the learned potential PET-MAD, 64 runs (164 atoms): 3,172 to 6,674 s each on 4 vCPUs (AMD EPYC, Intel Xeon).", "r²SCAN relaxation in our DFT code, 128 runs (164 atoms): 151 to 1,107 s each on 16 vCPUs (AMD EPYC, Intel Xeon).", "HSE06 single point in our DFT code, 4 runs (164 atoms): 592 to 872 s each on 16 vCPUs (AMD EPYC, Intel Xeon)."]}